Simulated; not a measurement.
{"formula": "FeNi12Sb3", "space_group": "P4/mmm", "property": "electric field gradients and quadrupole couplings", "method": {"name": "r²SCAN", "program": "our DFT code", "known_error": "In our tests on 74 crystals, none a known magnet or with a U, 83 quadrupole couplings lay typically 10% from the measured ones, but small ones can be far off, and in four salts with nearly degenerate d orbitals Fe's Mössbauer splittings were mostly 1.6 to 3 times too large."}, "notes": ["The gradients are for atoms at rest. Vzz is the tensor's principal value of largest size. A coupling is the size of eQVzz/h, for the isotope's tabulated quadrupole moment Q (Stone, IAEA, INDC(NDS)-0833, 2021). A site's number counts its element's sites in the structure's order.", "Spin–orbit coupling is left out, which can move the gradients at and beside Sb. In our tests it moved some heavy elements' by next to nothing, and Bi's in Bi₂Se₃ by over half.", "The gradients are those of the magnetic state, whose order, uneven filling of the orbitals or slight distortion can give a site a gradient or an asymmetry that the structure's symmetry forbids. Where it makes a site's atoms differ, the largest is given. An NQR line leaves out the hyperfine field of that order, which would split it.", "The remaining notes are on the crystal's structure and ground state.", "r²SCAN puts the magnetic metals Cr, Fe and Co too low in energy beside many of their compounds, so one that has been made can seem unstable, most of all where that element is among its competing phases.", "r²SCAN can give a metal moments that are too large, or that the real one lacks, and can choose the wrong order."], "caution": "Some of these results are doubtful; see the notes after them.", "values": {"sites": {"Fe": {"Vzz_1e21_V_per_m2": 0.47, "asymmetry": 0.0}, "Ni1": {"Vzz_1e21_V_per_m2": -1.16, "asymmetry": 0.0, "isotope": "61Ni", "quadrupole_coupling_size_MHz": 4.53, "highest_NQR_line_MHz": 2.26}, "Ni2": {"Vzz_1e21_V_per_m2": -5.67, "asymmetry": 0.0, "isotope": "61Ni", "quadrupole_coupling_size_MHz": 22.2, "highest_NQR_line_MHz": 11.1}, "Ni3": {"Vzz_1e21_V_per_m2": -5.14, "asymmetry": 0.0, "isotope": "61Ni", "quadrupole_coupling_size_MHz": 20.1, "highest_NQR_line_MHz": 10.1}, "Ni4": {"Vzz_1e21_V_per_m2": -2.32, "asymmetry": 0.79, "isotope": "61Ni", "quadrupole_coupling_size_MHz": 9.1, "highest_NQR_line_MHz": 4.99}, "Ni5": {"Vzz_1e21_V_per_m2": -5.6, "asymmetry": 0.11, "isotope": "61Ni", "quadrupole_coupling_size_MHz": 21.9, "highest_NQR_line_MHz": 11.0}, "Sb1": {"Vzz_1e21_V_per_m2": 0.41, "asymmetry": 0.0, "Vzz_axis": "along c", "isotope": "121Sb", "quadrupole_coupling_size_MHz": 5.38, "highest_NQR_line_MHz": 1.61}, "Sb2": {"Vzz_1e21_V_per_m2": 2.43, "asymmetry": 0.0, "Vzz_axis": "along c", "isotope": "121Sb", "quadrupole_coupling_size_MHz": 31.9, "highest_NQR_line_MHz": 9.58}}}, "structure": {"cell": {"a": 3.663, "c": 14.503}, "sites": [["Fe", "1a", 0, 0, 0], ["Ni", "1c", 0.5, 0.5, 0], ["Ni", "1d", 0.5, 0.5, 0.5], ["Ni", "2h", 0.5, 0.5, 0.2456], ["Ni", "4i", 0, 0.5, 0.1142], ["Ni", "4i", 0, 0.5, 0.3722], ["Sb", "1b", 0, 0, 0.5], ["Sb", "2g", 0, 0, 0.2426]], "relaxed_in": "r²SCAN", "starting_structure": "a calculated one from the Alexandria database"}, "ground_state": {"method": "r²SCAN", "program": "our DFT code", "energy_above_hull_meV_per_atom": 41, "magnetic_order": "ferromagnetic", "kind_of_order_is_decided_in_this_method": false}, "notes_on_the_results": {"notes": ["At Sb1, a coarser mesh of k-points changes the gradient by 12%.", "By Löwdin's projections, Sb1's p orbital along the axis of Vzz holds 1.20 electrons, and the two across it 1.20 each on average; Sb2's p orbital along the axis of Vzz holds 1.22 electrons, and the two across it 1.22 each on average. These counts move charge from anions to cations, so they compare only between sites with like neighbours, and to about 0.03 electron. In our tests an imbalance of under 0.2 electron followed the gradient poorly.", "The gradient at Ni1, Ni2, Ni3, Ni4 and Ni5 is less sure than the known error says. In our repeats of gradients over 0.3 × 10²¹ V/m² that passed our other checks, our DFT code's and VASP's sizes differed by over a quarter at 17 of 48 sites of Ni and 12 of 44 of Ir, against 4% of all others.", "At Fe, Ni1, Ni2, Ni3, Ni4 and Ni5, a coarser mesh of k-points may change the gradient by up to a quarter, or by 0.04 × 10²¹ V/m² where it is small.", "The remaining notes are on the crystal's structure and ground state.", "The magnetic order is undecided, since the lowest states are too close to rank with confidence."]}, "run_times": {"this_property": ["Our DFT code, r²SCAN single point with electric field gradients, 2 runs (16 atoms, spin-polarised): 1.9 min (484 k-points) and 3.6 min (972 k-points) on 16 vCPUs (Intel Xeon).", "Our DFT code, r²SCAN single point (16 atoms, 1,296 k-points, spin-polarised): 5.3 min on 16 vCPUs (Intel Xeon).", "Together these used 2.9 vCPU-hours."]}}